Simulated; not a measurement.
{"property": "migration barrier, by several methods", "host": "MgO", "host_structure": "rock-salt", "defect": "interstitial Cl", "charge": 1, "unpaired_electrons": 0, "definition": "The highest point of the lowest path that was found on which the guest can travel without end in at least one direction, counted from the defect's lowest form (a form is a relaxed local minimum), at a fixed charge and spin. As for diffusion in equilibrium, the path needn't pass through that form, though a guest that starts there has to get out of it first. The guest may take a host atom's site while that atom stays beside it (within 3.3 Å for the lowest form, unless the path has a lower one, and about 4.7 Å on the way, or 0.3 Å more in the larger cell). It leaves out the energy to form the defect, and any trapping at others. That path is r²SCAN's, for travel in all three dimensions. A rough first look in r²SCAN tried the charges +1 and −1. This one was taken as the lowest of those over part of the gap. It needn't be the stable one at a given Fermi level.", "in_every_method": "The structures are r²SCAN's, in fixed supercells on the host's r²SCAN lattice, and the other methods' values are at those. A method shares the doubts of those that it builds on. There is no zero-point, thermal or spin–orbit term, and the two functionals have no added dispersion term. The values are for supercells with no spin polarisation, and a state with opposite moments on two parts of the defect can be lower. A charged cell has a uniform background, and no correction, which would nearly cancel in a barrier.", "check_against_measurements": "The only measured barriers of interstitials in oxides were of H, Li and He in TiO₂, SnO₂ and In₂O₃. The methods agreed far better with each other than with those. The search can miss a lower form or path, which no later method would mend, and a measured barrier can include trapping or be along a harder direction.", "methods": [{"method": "r²SCAN", "program": "dft", "how": "Plane-wave PAW DFT, on the host's r²SCAN lattice, with the supercell fixed and all atoms free. Forms were relaxed from many starts and joined by climbing-image elastic bands, in r²SCAN at 420 eV, in 128 sites with one mean-value k-point. The search then went on from its low forms and hops in 250 sites with the Γ point. In all it took 128 relaxations and 98 bands in r²SCAN. r²SCAN's barrier is from single points on the deciding structures, at 520 eV with one mean-value k-point. Those runs were made earlier, and aren't among the times below.", "known_error": "It missed 5 measured barriers in oxides by 0.42 eV on average (at worst 1.16 too low).", "barrier_eV": 2.1}, {"method": "HSE06", "program": "dft", "how": "r²SCAN's value, plus the change from r²SCAN to HSE06 in self-consistent single points, in 128 sites at 520 eV with one mean-value k-point.", "known_error": "It missed 5 measured barriers in oxides by 0.44 eV on average (at worst 1.17 too low).", "barrier_eV": 2.22}, {"method": "RPA+ on r²SCAN's orbitals", "program": "dft", "how": "r²SCAN's value, plus the change from r²SCAN to exact exchange with random-phase correlation and a local short-range correction, evaluated once on r²SCAN's orbitals. That is for the whole cell of 128 sites at 500 eV, without the cores' correlation, at the one k-point (½, ½, 0).", "known_error": "It missed 5 measured barriers in oxides by 0.47 eV on average (at worst 1.16 too low). Another k-point moved its change by up to 0.24 eV in a test with a small gap, and by 0.03 or less in four others.", "barrier_eV": 2.37, "each_run_with_its_scf": ["37.0 minutes on 32 vCPUs, with 30 GiB", "39.7 minutes on 32 vCPUs, with 31 GiB"]}, {"method": "RPA+ on HSE06's orbitals", "program": "dft", "how": "HSE06's value, plus the change from HSE06 to exact exchange with random-phase correlation and a local short-range correction, evaluated once on HSE06's orbitals. That is for the whole cell of 128 sites at 500 eV, without the cores' correlation, at the one k-point (½, ½, 0).", "known_error": "It missed 5 measured barriers in oxides by 0.47 eV on average (at worst 1.16 too low). Other k-points moved its change by up to 0.05 eV in five hops in Si and Ge.", "barrier_eV": 2.36, "each_run_with_its_scf": ["50.0 minutes on 60 vCPUs, with 44 GiB", "56.5 minutes on 60 vCPUs, with 44 GiB"]}, {"method": "CCSD(T) embedded in RPA+", "program": "dft", "how": "The value in RPA+ on HSE06's orbitals, plus the change when coupled cluster with singles, doubles and perturbative triples replaces it for a region around the defect, in the same cell and at the same k-point. It keeps about 8 to 11 virtual natural orbitals for each occupied one, with an MP2 correction for more. The rest of the crystal stays in RPA+.", "known_error": "It missed 5 measured barriers in oxides by 0.46 eV on average (at worst 1.13 too low). A larger region or more virtual orbitals moved it by up to 0.03 eV in five simple closed-shell hops.", "why_null": "It wasn't run, since a region of whole shells, with all the nearest neighbours of the atoms that change, would have over about 48 occupied orbitals, the limit that was set for these machines' memory.", "barrier_eV": null}], "structures": {"about": "r²SCAN's places in the smaller cell, in Å, of the atoms near the change, at the minimum and then at the saddle, where like atoms are paired by nearness. The saddle needn't lie beside the minimum, so the arrows needn't show a single hop, and an atom's periodic image may be nearer to the guest than the place that is shown.", "unit_cell_ang": [[4.204, 0.0, 0.0], [0.0, 4.204, 0.0], [0.0, 0.0, 4.204]], "supercell_ang": [[0.0, 8.409, 8.409], [8.409, 0.0, 8.409], [8.409, 8.409, 0.0]], "atoms": ["Cl 0.00 0.00 0.00 → 0.00 -1.10 -1.10", "O -0.40 2.45 1.63 → 0.00 0.19 0.19", "O 0.40 1.63 2.46 → 0.00 2.07 2.07", "O 0.00 -2.15 -2.15 → 0.00 -2.40 -2.40", "Mg -0.01 2.32 -0.24 → 0.00 2.16 -0.04", "Mg 0.01 -0.24 2.32 → 0.00 -0.04 2.16", "Mg 2.24 2.03 2.06 → 2.10 2.05 2.05", "Mg -2.24 2.06 2.03 → -2.10 2.05 2.05", "Mg -0.02 4.30 2.04 → 0.00 4.15 2.05", "Mg 0.02 2.04 4.30 → 0.00 2.05 4.15", "Mg 0.00 -0.06 -2.35 → 0.00 0.37 -2.58", "Mg 0.00 -2.35 -0.06 → 0.00 -2.58 0.37", "Mg 2.32 -0.06 -0.03 → 2.14 -0.03 -0.03", "Mg -2.32 -0.03 -0.06 → -2.14 -0.03 -0.03", "O 2.17 2.04 4.22 → 2.10 2.04 4.15", "O -2.17 4.22 2.04 → -2.10 4.15 2.05", "O -2.19 2.07 -0.13 → -2.10 2.07 -0.06", "O 2.19 -0.13 2.07 → 2.10 -0.06 2.07", "O -0.01 4.27 -0.13 → 0.00 4.18 -0.05", "O 0.01 -0.14 4.27 → 0.00 -0.05 4.18", "Mg 2.11 -2.16 -2.16 → 2.14 -2.18 -2.18", "Mg -2.10 -2.16 -2.16 → -2.14 -2.18 -2.18", "O 2.10 -0.05 -2.15 → 2.12 0.02 -2.23", "O 2.10 -2.16 -0.06 → 2.12 -2.23 0.02", "O -2.10 -0.06 -2.16 → -2.12 0.02 -2.23", "O -2.10 -2.15 -0.05 → -2.12 -2.23 0.02", "O 2.10 2.06 -0.05 → 2.10 2.07 -0.06", "O -2.10 -0.05 2.06 → -2.10 -0.06 2.07", "O 0.00 4.14 4.14 → 0.00 4.13 4.13", "O 2.09 4.14 2.05 → 2.10 4.15 2.05", "O -2.09 2.04 4.14 → -2.10 2.04 4.15", "Mg -2.14 4.18 -0.06 → -2.11 4.17 -0.05", "Mg 2.14 -0.06 4.18 → 2.11 -0.05 4.17", "O 0.00 2.06 -2.20 → 0.00 2.18 -2.18", "O 0.00 -2.20 2.06 → 0.00 -2.18 2.18"]}, "run_times": ["r²SCAN single point, in the DFT code, 2 runs (129 atoms): 11 to 12 s each on 16 vCPUs (AMD EPYC).", "HSE06 single point, in the DFT code, 2 runs (129 atoms): 70 to 81 s each on 16 vCPUs (AMD EPYC).", "RPA+ single point on r²SCAN's orbitals, in the DFT code, 2 runs (129 atoms): 2,223 to 2,386 s each on 32 vCPUs (AMD EPYC).", "RPA+ single point on HSE06's orbitals, in the DFT code, 2 runs (129 atoms): 2,999 to 3,388 s each on 60 vCPUs (Intel Xeon)."]}